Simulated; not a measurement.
{"formula": "Ni2IrPt", "space_group": "R-3m", "property": "Mössbauer parameters", "of": {"nucleus": "193Ir"}, "method": {"name": "r²SCAN", "program": "dft", "known_error": "These runs use the DFT code's usual PAW data, as the ground state did."}, "notes": ["The hyperfine field rests on the calculated magnetic order, leaves out its orbital and dipolar parts, which can be as large, and isn't given as a value. It has hardly been tested at this nucleus, and may be several times off.", "Spin–orbit coupling is left out, which can move the gradients at and beside Ir and Pt. In our tests it moved some heavy elements' by next to nothing, and Bi's in Bi₂Se₃ by over half.", "The gradients are those of the magnetic state, whose order, uneven filling of the orbitals or slight distortion can give a site a gradient or an asymmetry that the structure's symmetry forbids.", "The remaining notes are on the crystal's structure and ground state.", "r²SCAN can give a metal moments that are too large, or that the real one lacks, and can choose the wrong order."], "values": {"sites": {"Ir": {"isomer_shift_mm_per_s": 0.65, "quadrupole_splitting_mm_per_s": 1.12, "Vzz_1e21_V_per_m2": 7.27, "asymmetry": 0, "Vzz_axis": "along c", "contact_hyperfine_field_T": null}}}, "structure": {"cell": {"a": 2.679, "c": 25.097}, "sites": [["Ni", "6c", 0, 0, 0.2516], ["Ir", "3a", 0, 0, 0], ["Pt", "3b", 0, 0, 0.5]], "relaxed_in": "r²SCAN", "starting_structure": "a calculated one from the Alexandria database"}, "ground_state": {"method": "r²SCAN", "program": "dft", "energy_above_hull_meV_per_atom": 40, "magnetic_order": "antiferromagnetic"}, "notes_on_the_results": {"notes": ["The parameters are for atoms at rest. Velocities are for the γ ray of 73 keV. The splitting has the sign of eQVzz, for the ground level's tabulated quadrupole moment Q of +751 mb (Stone, IAEA, INDC(NDS)-0833, 2021).", "At Ir, a coarser mesh of k-points changes the quadrupole splitting by 0.11 mm/s.", "At Ir the calculation gives a contact hyperfine field of zero.", "By Löwdin's projections in the DFT code, Ir's d orbitals hold 7.97 electrons, and dxy + dx²−y² − (dxz + dyz)/2 − dz² is −0.15, with z along the axis of Vzz. These counts move charge from anions to cations, so they compare only between sites with like neighbours, and to about 0.03 electron. A positive imbalance makes Vzz more positive, but uneven p orbitals, which aren't counted, often outweigh it.", "The isomer shift is against Ir metal, from the density at the nucleus by a straight line that is fitted to the measured shifts of 7 sites. So few sites make the known error itself unsure, and five of them are complex ions, which we calculated in salts of our own choice."]}, "run_times": {"this_property": ["r²SCAN single point with electric field gradients (8 atoms, 4,096 k-points, spin-polarised): 81 s on 16 vCPUs (Intel Xeon).", "r²SCAN single point with electric field gradients on a coarser k-mesh as a check (8 atoms, 1,728 k-points, spin-polarised): 2.3 min on 4 vCPUs (Intel Xeon).", "r²SCAN single point (8 atoms, 2,700 k-points, spin-polarised): 70 s on 16 vCPUs (AMD EPYC).", "Together these used 50 vCPU-minutes."]}}